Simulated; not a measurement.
{"material": "bilayer NiCl₂O₈", "family": "bilayers of layered halides, oxides and other crystals", "design": {"layer": "NiCl2O8"}, "joint": "bilayer NiCl₂O₈", "method": "Two layers in vacuum, at 0 K, with their atoms and lattice relaxed in r²SCAN+rVV10 (PAW, 500 eV, and 700 eV for the lattice). They are also pressed up to 1.2 Å closer and relaxed again, and the lower minimum is kept. Stiffnesses are those between the layers' centres of mass, with each plane of atoms free to move as a whole, and that for shear is the mean of two directions. The parted layers keep the joint's lattice. Where a crystal has two unlike gaps that alternate, only one is calculated. Band gaps are found on a k-mesh, where any spin–orbit shift is r²SCAN's, and any shift to HSE06 is interpolated from a mesh that may be coarser. Energies and forces have no spin–orbit coupling or dipole correction. No other stacking, magnetic order or charge-density wave is sought.", "check_against_measurements": {"summary": "The gap was compared with those of 43 bulk crystals (Crystallography Open Database), 36 of them with halogens outermost. On the 40 that gave a value it was 0.02 Å too wide on average, and 0.11 Å off in a change between two of them, against 1.0 Å for predicting none. Only three had gaps under 2 Å, which came out about 0.16 Å too narrow, and without them the error is 0.09 Å against 0.46. All but one had at most 8 atoms in a layer's cell, as only half of the list does. The comparison leaves out hydroxides, which are unchecked, and five layers with pnictogens outermost that had been compared earlier, one of which was 1.1 Å wider than its bulk crystal. The stiffnesses were compared with 13 crystals' each, nearly all from a bulk crystal's elastic constants or vibrations, which needn't be a bilayer's. A change in the shear stiffness was off by a factor of 2.3, against 2.7 for predicting none, and one in the normal stiffness by a factor of 2.6, which is no better than predicting none. Without that same pnictogen the factors are 1.5 and 1.9. The work of separation is unchecked.", "properties": {"gap between the layers": {"bar": "met", "least_change_taken_as_resolved": "0.35 Å"}}, "failed": {"normal stiffness": "an error in a change of 0.96 in the logarithm, against a bar of 0.25 and 0.88 for predicting no change"}}, "start": "The layers began as they lie in a library's structure of the crystal, in space group 148, which a learned potential had relaxed. Their gap began at 0.94 Å. Once relaxed, they were pressed 1.2 Å closer and relaxed again, which led to the same energy, within 0.002 J/m².", "spins": "The spins began parallel. In one layer as it began, they lower the cell's energy by 1.95 eV. The cell's moment is 4.00 μB.", "k_mesh": [13, 13], "values": {"normal_stiffness_GPa_per_nm": 40.9, "breathing_mode_per_cm": 32.2, "breathing_mode_share_of_rigid_motion": 1.0, "shear_stiffness_GPa_per_nm": 58.1, "shear_modes_per_cm": [38.0, 38.0], "gap_between_outermost_nuclei_angstrom": 0.763, "nearest_atoms": "O–O", "nearest_distance_angstrom": 2.82, "work_of_separation_J_per_m2": 0.187, "rigid_pull_angstrom_and_J_per_m2": [[-0.361, 0.0499], [-0.181, 0.0094], [-0.001, 0.0], [0.179, 0.0054], [0.359, 0.0171], [0.539, 0.0311], [0.719, 0.0456], [0.899, 0.0599], [1.079, 0.0735]], "one_layer_as_it_lies_in_the_joint": {"method": "HSE06 without spin–orbit coupling", "band_gap_eV": 5.55}, "bilayer": {"method": "HSE06 without spin–orbit coupling", "band_gap_eV": 5.53}}, "structure_before_relaxing": {"lattice_angstrom": [[4.7457, 0.0, 0.0], [-2.3729, 4.1099, 0.0], [0.0, 0.0, 29.16]], "symbols": ["Ni", "O", "Cl", "Cl", "O", "O", "O", "O", "O", "O", "O", "Ni", "O", "Cl", "Cl", "O", "O", "O", "O", "O", "O", "O"], "positions_angstrom": [[0.0, 0.0, 10.982], [1.008, 1.299, 12.195], [2.373, 1.37, 12.709], [0.0, 2.74, 9.255], [3.117, 0.223, 12.195], [-0.621, 1.523, 9.768], [-0.744, 3.886, 9.768], [2.994, 2.587, 12.195], [1.365, 2.811, 9.768], [2.373, 1.37, 14.109], [0.0, 2.74, 7.855], [2.373, 1.37, 18.178], [-1.365, 2.669, 19.392], [0.0, 2.74, 19.905], [0.0, 0.0, 16.451], [0.744, 1.593, 19.392], [1.752, 2.893, 16.965], [4.002, 1.147, 16.965], [0.621, 3.957, 19.392], [1.365, 0.071, 16.965], [0.0, 2.74, 21.305], [0.0, 0.0, 15.051]], "layer": [0, 0, 0, 0, 0, 0, 0, 0, 0, 0, 0, 1, 1, 1, 1, 1, 1, 1, 1, 1, 1, 1]}, "structure": {"lattice_angstrom": [[4.7084, 0.0, 0.0], [-2.3542, 4.0776, 0.0], [0.0, 0.0, 29.16]], "symbols": ["Ni", "O", "Cl", "Cl", "O", "O", "O", "O", "O", "O", "O", "Ni", "O", "Cl", "Cl", "O", "O", "O", "O", "O", "O", "O"], "positions_angstrom": [[0.0, 0.0, 11.066], [0.984, 1.309, 12.28], [2.354, 1.359, 12.794], [0.0, 2.718, 9.33], [3.083, 0.197, 12.28], [-0.639, 1.504, 9.846], [-0.732, 3.879, 9.846], [2.996, 2.571, 12.28], [1.371, 2.772, 9.846], [2.354, 1.359, 14.199], [0.0, 2.718, 7.924], [2.354, 1.359, 18.095], [-1.371, 2.665, 19.315], [0.0, 2.718, 19.831], [0.0, 0.0, 16.367], [0.732, 1.558, 19.315], [1.712, 2.866, 16.881], [3.98, 1.162, 16.881], [0.639, 3.932, 19.315], [1.371, 0.05, 16.881], [0.0, 2.718, 21.237], [0.0, 0.0, 14.962]], "layer": [0, 0, 0, 0, 0, 0, 0, 0, 0, 0, 0, 1, 1, 1, 1, 1, 1, 1, 1, 1, 1, 1]}, "run_times": ["r²SCAN+rVV10 single points, 2 runs (11 atoms): 10 to 20 s each on 16 vCPUs (Intel Xeon).", "r²SCAN+rVV10 relaxation of the lattice in the DFT code, 2 runs (22 atoms): 290 to 1,154 s each on 16 vCPUs (AMD EPYC, Intel Xeon).", "r²SCAN+rVV10 relaxation, 3 runs (11 to 22 atoms): 28 to 93 s each on 16 vCPUs (AMD EPYC, Intel Xeon).", "r²SCAN+rVV10 single points, 90 runs (22 atoms): 16 to 306 s each on 16 vCPUs (AMD EPYC, Intel Xeon).", "r²SCAN+rVV10 band edges, 4 runs (11 to 22 atoms): 8 to 31 s each on 16 vCPUs (AMD EPYC, Intel Xeon).", "HSE06 band edges, 2 runs (11 to 22 atoms): 789 to 1,018 s each on 16 vCPUs (AMD EPYC)."]}